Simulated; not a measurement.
{"formula": "PrPdCd", "space_group": "P-62m", "property": "orbital make-up of the electronic states", "method": {"name": "r²SCAN, with Löwdin's projections of the states", "program": "our DFT code", "known_error": "In our tests on 61 crystals, our DFT code and VASP agreed within 0.05 eV on a centre and 1 point on a share nine times in ten, but another choice of orbitals often changes a share by 10 to 60% of itself, and typically moves a centre by 0.1 eV, or by 0.3 for an early metal's d and 0.7 for a metal's p."}, "notes": ["Our DFT code projects the states on free atoms' orbitals, made orthogonal by Löwdin's method, and our own script averages over energy, so counts and shares are approximate.", "A shell's centre is the mean energy of the middle 80% of its filled states, over all its element's atoms, and its marks are the means around their 10% and 90% points. Its count includes its share of the bonds, so a formally empty shell has one too.", "In our tests against measurement (in arXiv:1505.05245 and arXiv:2007.11150), r²SCAN put the d states of Zn and Cd 1.6 to 3.2 eV too high.", "Energies are from the Fermi level, and states are counted down to −12 eV, or −17 for Pr 5d and Cd 4d. A shell may have gaps between its marks, so its centre is a mean and needn't be a level. Weight in a distant band can pull a mark far out, and the centre too.", "Densities of states are of both spins, and are converged to about 5%, except beside narrow peaks and in dips. Those at the Fermi level are averaged over about 0.1 eV, so beside a steep edge they take in its tail.", "The rest of the states lies in shells that aren't named, such as most elements' outer s, or in no orbital, as between the atoms. Most metals' empty p shells aren't projected on, so their neighbours' counts and shares take in part of that weight.", "The d shell of Pr is wide enough to take in part of the neighbours' states, so its weight in the filled states and at the Fermi level can be too high.", "The remaining notes are on the crystal's structure and ground state.", "Pr is calculated as trivalent, with its 4f electrons held in the core, so their moment and levels are left out. Its PAW file is pslibrary's, regenerated with an added f projector that was set by agreement with VASP."], "values": {"filled_shells": {"Pr 5d": {"electrons_per_atom": 2.4, "centre_eV": -2.07, "lower_mark_eV": -4.6, "upper_mark_eV": -0.2}, "Pd 4d": {"electrons_per_atom": 9.4, "centre_eV": -3.16, "lower_mark_eV": -3.9, "upper_mark_eV": -2.5}, "Cd 4d": {"electrons_per_atom": 9.9, "centre_eV": -9.01, "lower_mark_eV": -9.2, "upper_mark_eV": -8.8}}, "states_at_the_fermi_level_per_eV_per_atom": 0.68, "mean_states_per_eV_per_atom_in_ranges_from_the_fermi_level": {"−1.5 to 0 eV": 0.46, "−0.3 to 0 eV": 0.62, "0 to 0.3 eV": 0.65, "0 to 1.5 eV": 0.68}, "shares_at_the_fermi_level_percent": {"Pr 5d": 56, "Pd 4d": 7, "the rest": 36}, "states_at_the_fermi_level_per_eV_per_atom_of_its_element": {"Pr 5d": 1.14, "Pd 4d": 0.15, "Cd 4d": 0.009}}, "structure": {"cell": {"a": 7.726, "c": 4.051}, "sites": [["Pr", "3f", 0.4082, 0, 0], ["Pd", "1a", 0, 0, 0], ["Pd", "2d", "1/3", "2/3", 0.5], ["Cd", "3g", 0.7504, 0, 0.5]], "relaxed_in": "r²SCAN", "starting_structure": "a measured one from the Crystallography Open Database"}, "ground_state": {"method": "r²SCAN", "program": "our DFT code", "energy_above_hull_meV_per_atom": 0, "magnetic_order_without_4f_moments": "none"}, "notes_on_the_results": {"notes": ["Within 1.5 eV of the Fermi level the density of states, per eV and atom and averaged over about 0.1 eV, is highest (0.84) at +0.45 eV. It stays above half of that from −0.62 to +1.38 eV. Within 1.5 eV of the Fermi level it is lowest (0.21) at −0.90 eV."]}, "run_times": {"this_property": ["Our DFT code, r²SCAN single point with density of states (9 atoms, 324 k-points, 1,600-point k-mesh for the density of states): 40 s on 16 vCPUs (AMD EPYC)."]}}